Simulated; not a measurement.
{"formula": "Pd3S", "space_group": "Cmcm", "property": "dilute substitutional solute", "of": {"solute": "Mn"}, "method": {"name": "r²SCAN supercell, relaxed in a fixed cell and corrected for its strain", "program": "dft", "known_error": "In pure non-magnetic metals, plain r²SCAN missed 22 measured heats of solution by 0.13 eV on average and up to 0.5, 32 changes of volume by 0.6 Å³ and up to 3.8, with transition metals' the worst, and 18 bindings with a vacancy by 0.07 eV and up to 0.2, and all three heats at saturation were 0.3 to 0.7 eV too high; no compound was checked."}, "notes": ["One atom of Mn took the place of one of Pd or S in a supercell of 64 atoms that repeats every 10.7 Å, and the atoms were relaxed in the fixed cell. Each of three unlike sites was calculated.", "An element's sites are numbered in the order in which the structure lists them."], "caution": "Some of these results are doubtful; see the notes after them.", "values": {"replaces": "Pd", "site": ["Pd", "8g", 0.1942, 0.3451, 0.25], "heat_of_solution_from_its_element_eV": -0.82, "chemical_potential_of_the_replaced_atom_for_that_heat_from_its_element_eV": -0.06, "heat_of_solution_at_saturation_eV": 0.5, "change_of_volume_Å3_per_solute_atom": 1.3, "solute_moment_μB": 4.1}, "structure": {"cell": {"a": 7.357, "b": 5.353, "c": 6.41}, "sites": [["Pd", "4a", 0, 0, 0], ["Pd", "8g", 0.1942, 0.3451, 0.25], ["S", "4c", 0, 0.6918, 0.25]], "relaxed_in": "r²SCAN", "starting_structure": "a calculated one from the Materials Project"}, "ground_state": {"method": "r²SCAN", "program": "dft", "energy_above_hull_meV_per_atom": 0, "magnetic_order": "none"}, "notes_on_the_results": {"notes": ["Its heat of solution on Pd2 is −0.82 eV, counted from antiferromagnetic δ-Mn (space group Im-3m, lower in r²SCAN than its usual form), so dissolving it gives off heat. That is for the growth of the host that favours the solute most, with a chemical potential, counted from the element at 0 K, of −0.06 eV for Pd, in equilibrium with solid Pd₁₆S₇ from the Materials Project. The heat would be −0.82 eV on Pd1 and 0.52 eV on S, in the growth that favours each. So those differences needn't be site preferences. The Mn prefers the site of Pd2 to that of S by 1.50 eV where the host is grown poorest in Pd, and the site of Pd2 to that of S by 1.29 eV where it is poorest in S. At saturation the heat on Pd2 is 0.50 eV, with chemical potentials, counted from the elements at 0 K, of −1.31 eV for Mn and −0.05 eV for Pd, in equilibrium with solid MnPd₅ (structure by analogy) and solid MnS from the Materials Project. That heat depends on how stable solid MnPd₅ really is, for which only a predicted structure was used. The higher the heat at saturation, the less dissolves.", "With the Mn on Pd2, relaxing moves the nearest atoms: 2 S by 0.09 Å outwards on average; 2 Pd by 0.04 Å inwards. The Mn ends 0.04 Å off the site, and as nearest neighbours has 2 S at 2.44 to 2.49 Å and 7 Pd at 2.72 to 2.85 Å. By the cell's stress and the host's bulk modulus, each atom of Mn would swell the crystal by 1.3 Å³, or 8% of a mean atom's volume. The Mn has a moment of 4.09 μB. A real solute's may fluctuate or be screened, which this calculation can't show, and its size and heat depend on it. The cell has a net moment of 4.50 μB, along the solute's.", "On Pd1 the Mn would change the volume by −0.3 Å³, has a moment of 3.72 μB, and has 2 S at 2.33 Å and 4 Pd at 2.77 Å. On S it would change the volume by −1.1 Å³, ends 1.22 Å off the site, has a moment of 4.07 μB, and has 8 Pd at 2.49 to 2.98 Å and 1 S at 2.63 Å.", "No site between the atoms was calculated. Each cell was relaxed again after the Mn had been pushed 0.3 Å off its place, so that no symmetry could hold it. That lowered the cell's energy by 0.48 eV for the lone Mn on S, and the results above are for that form. A lower form may still have been missed. Zero-point motion and the entropy of vibrations are left out."]}, "run_times": {"this_property": ["Choice of a supercell: 2 s on 16 vCPUs (AMD EPYC).", "r²SCAN single point (8 atoms, 1,152 k-points): 7 s on 16 vCPUs (AMD EPYC).", "r²SCAN single point, 10 runs: from 11 s (8 atoms, 1,152 k-points) to 10 min (64 atoms, 144 k-points, spin-polarised) on 16 vCPUs (AMD EPYC), summing to 34 min.", "r²SCAN relaxation in a fixed cell, 13 runs (64 atoms, 3×3×3 k-mesh): from 46 s (4 steps) to 8.8 min (spin-polarised, 11 steps) on 16 vCPUs (AMD EPYC), summing to 38 min.", "Together these used 19 vCPU-hours.", "Its runs, timed or not, include those on the perfect crystal, but not any shared ones behind its elements' energies and its competing phases."]}}